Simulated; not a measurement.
{"title": "Si₂H₆(g) → Si₂H₅* + H*, at the two atoms of one dimer (bare Si and bare Si) on Si₀.₂₅Ge₀.₇₅(001)-2×1", "sort": "dissociative adsorption", "process": "epitaxy on Si₀.₂₅Ge₀.₇₅ from the vapour, or its doping, pretreatment or contamination", "equation": "Si₂H₆(g) → Si₂H₅* + H*", "surface": "Si₀.₂₅Ge₀.₇₅(001)-2×1: rows of dimers, eight to a cell. It is clean. The site is the two atoms of one dimer (Si and Si), which are bare. In the equation, * marks a group on the surface.", "molecules": ["disilane"], "series": [{"series": "dissociative adsorption, as the crystal changes (reaction: Si₂H₆(g) → Si₂H₅* + H*; face: (001)-2×1; cover of the other sites: none; site: the two atoms of one dimer)", "what_changes": "the crystal", "here": "Si₀.₂₅Ge₀.₇₅, at the two atoms of one dimer (bare Si and bare Si)"}, {"series": "dissociative adsorption, as the reaction changes (crystal: Si₀.₂₅Ge₀.₇₅; face: (001)-2×1; cover of the other sites: none; at the two atoms of one dimer (bare Si and bare Si))", "what_changes": "the reaction", "here": "Si₂H₆(g) → Si₂H₅* + H*"}, {"series": "dissociative adsorption, as the strain changes (reaction: Si₂H₆(g) → Si₂H₅* + H*; crystal: Si₀.₂₅Ge₀.₇₅; face: (001)-2×1; cover of the other sites: none; at the two atoms of one dimer (bare Si and bare Si))", "what_changes": "the strain", "here": "none"}], "method": {"slab": "The slab has 7 atomic layers, and was built at the weighted mean of the r²SCAN+rVV10 lattice constants of Si and Ge. Its atoms are in one fixed random arrangement, apart from the site's, and other arrangements would give other values. Its lowest two layers are held, as is the underside's ending of H. The top's reconstruction and cover were chosen, and weren't tested against others. For this record DFT relaxed all but the 64 held atoms of the slab's 144 (Ge₈₃Si₂₉H₃₂), in a periodic cell of 15.84 by 15.84 Å at 90° (2.51 nm²) that is 27.5 Å high.", "dft": "Plane-wave PAW DFT in our DFT code, with a cutoff of 510 eV (around which the plane waves fade out), the single k-point (0.25, 0.25), Gaussian smearing of 0.02 eV and a dipole correction. Each gas is one molecule in a box, at the same cutoff. Structures were converged on r²SCAN+rVV10's own forces, to 0.03 eV/Å unless a doubt says otherwise, by our optimiser, in which a learned potential only chooses the next point. Each energy is then a single point with a search for lower electronic states, magnetic ones included. The values in HSE06-D3(BJ), rev-vdW-DF2 and RPBE are such single points on r²SCAN+rVV10's structures, and not those methods' own minima or saddles. RPBE has no dispersion term, so can put a state that dispersion binds, as it does a large adsorbed molecule, far too high.", "search": "Paths were searched with the potential PET-MAD (PET-MAD-S 1.6, learned from r²SCAN without spin), with D3(BJ) added. From 2 choices of reacting atoms it relaxed 221 poses with the bonds half made, tried to climb from 34 of them to saddles, and drove the bonds from 20 other starts, and found 12 paths, repeats included. Some of those tries were on this slab with its other bare atoms of group IV capped by H, since the potential can let them catch the fragments. A saddle from there was only a first guess on the bare slab. 3 of the lowest paths were then tried in DFT. The record gives one that runs downhill from the gas if there is one, and otherwise the lowest, preferring those without side reactions. Each saddle has a negative curvature in DFT, and was followed down on both sides. A lower path, or another reaction altogether, may exist. Any barrier between the gas and the path's start wasn't searched for in DFT.", "zero_point_terms": "They are harmonic, from the vibrations of 14 atoms at and around the reacting bonds, with all the others held. Each is for r²SCAN+rVV10's own states, and needn't suit a method whose value is between others.", "warnings": "The optimiser's points go through the program's interface for dynamics, which can warn of a trajectory's energy whenever the search jumps to an unrelated structure. A real change of electronic state at a given structure shows against its single point, and is then listed as a doubt."}, "known_errors": ["This sort of step missed our check against measurements. Against 3 measured activation energies of hydrides' and HCl's sticking on Si(001) and Ge(001), with zero-point terms added and the lowest of our mechanisms for each, r²SCAN+rVV10 was off by 0.33 eV on average (98% of their mean size), and too low in each. On the same structures the error was 0.26 eV (77%) in HSE06-D3(BJ), 0.21 eV (62%) in rev-vdW-DF2, 0.19 eV (57%) in RPBE. An apparent activation energy of sticking is only a rough measure of the saddle's energy from the gas.", "In 94 random steps of this kind, a second search with two to four times the tries found a path more than 0.1 eV lower, or one with no barrier, in 6, where barriers averaged 1.0 eV. Six slower ones hadn't ended, and neither search can find a mechanism that wasn't among its routes.", "On our structures, mostly of non-metals, VASP's single points repeated 133 of r²SCAN+rVV10's barriers to 0.008 eV on average (1% of their mean size), and 159 reaction energies to 0.012 eV (1%). A finer k-mesh moved such values by under 0.01 eV on average (under 1%), and by 0.17 eV at most.", "Energies are electronic ones, extrapolated to no smearing, with no zero-point, thermal or entropy terms and no spin–orbit coupling. They hold for this slab and coverage, and the slab's size wasn't varied for this case."], "doubts": ["Some of these results are doubtful; see the notes after them."], "reacting_bonds": {"site_and_mechanism": "Si₂H₅ goes to a surface Si atom and H to the other", "bonds_to_form": ["Si146–Si12", "H147–Si11"], "bonds_to_break": ["Si146–H147"]}, "outcome": "One saddle was found on the path.", "values": [{"quantity": "barrier", "definition": "The energy of the saddle less that of the path's start.", "eV": {"r²SCAN+rVV10": 0.13, "HSE06-D3(BJ)": 0.18, "rev-vdW-DF2": 0.2, "RPBE": 0.18}, "agreement": "The slab's 3 methods with dispersion span 0.07 eV, or 54% of r²SCAN+rVV10's value.", "zero_point_term_to_add_eV": {"r²SCAN+rVV10": -0.02}}, {"quantity": "saddle's energy from the gas", "definition": "The energy of the saddle less that of the reactants apart. It's negative where the saddle lies below the gas's level.", "eV": {"r²SCAN+rVV10": -0.39, "HSE06-D3(BJ)": -0.51, "rev-vdW-DF2": -0.24, "RPBE": 0.3}, "agreement": "The slab's 3 methods with dispersion agree on the sign, and span 0.27 eV, or 69% of r²SCAN+rVV10's value. RPBE, without dispersion, has the opposite sign to r²SCAN+rVV10.", "zero_point_term_to_add_eV": {"r²SCAN+rVV10": 0.01}}, {"quantity": "reverse barrier", "definition": "The energy of the saddle less that of the path's end.", "eV": {"r²SCAN+rVV10": 2.08, "HSE06-D3(BJ)": 2.12, "rev-vdW-DF2": 1.94, "RPBE": 1.83}, "agreement": "The slab's 3 methods with dispersion span 0.18 eV, or 9% of r²SCAN+rVV10's value.", "zero_point_term_to_add_eV": {"r²SCAN+rVV10": -0.02}}, {"quantity": "largest rise", "definition": "Each method's own largest rise from one state to a later one, between the reactants and the products, among the states that it calculated. In r²SCAN+rVV10 it's from the path's start to the saddle.", "eV": {"r²SCAN+rVV10": 0.13, "HSE06-D3(BJ)": 0.18, "rev-vdW-DF2": 0.2, "RPBE": 0.3}, "agreement": "The slab's 3 methods with dispersion span 0.07 eV, or 54% of r²SCAN+rVV10's value.", "zero_point_term_to_add_eV": {"r²SCAN+rVV10": -0.02}}, {"quantity": "adsorption energy", "definition": "The energy of the path's start less that of the reactants apart. It's negative where the gas binds, before it reacts. Only places near the reacting sites were searched.", "eV": {"r²SCAN+rVV10": -0.51, "HSE06-D3(BJ)": -0.69, "rev-vdW-DF2": -0.43, "RPBE": 0.13}, "agreement": "The slab's 3 methods with dispersion agree on the sign, and span 0.26 eV, or 51% of r²SCAN+rVV10's value. RPBE, without dispersion, has the opposite sign to r²SCAN+rVV10.", "zero_point_term_to_add_eV": {"r²SCAN+rVV10": 0.03}}, {"quantity": "reaction energy", "definition": "The energy of the path's end less that of the reactants apart. It's negative where the step releases energy. The product is the minimum in which this path ends, and may not be the lowest.", "eV": {"r²SCAN+rVV10": -2.47, "HSE06-D3(BJ)": -2.63, "rev-vdW-DF2": -2.17, "RPBE": -1.52}, "agreement": "The slab's 3 methods with dispersion agree on the sign, and span 0.46 eV, or 19% of r²SCAN+rVV10's value. RPBE, without dispersion, has the same sign as r²SCAN+rVV10.", "zero_point_term_to_add_eV": {"r²SCAN+rVV10": 0.03}}, {"quantity": "reaction energy to the lowest product found", "definition": "The same equation's energy, to the lowest product of a separate search over sites and conformers, which a learned potential proposed and DFT relaxed. No path to that product was calculated. This case's series take this value. Its route or site, before it relaxed: Si₂H₅ goes to a surface Si atom and H to the other. In it Si11 is bonded to H147, Si12, Ge27 and Ge23; Si12 is bonded to Si146, Ge24, Ge28 and Si11; Si146 is bonded to H148, H149, Si12 and Si145; H147 is bonded to Si11.", "eV": {"r²SCAN+rVV10": -2.55, "HSE06-D3(BJ)": -2.67, "rev-vdW-DF2": -2.26, "RPBE": -1.57}, "agreement": "The slab's 3 methods with dispersion agree on the sign, and span 0.41 eV, or 16% of r²SCAN+rVV10's value. RPBE, without dispersion, has the same sign as r²SCAN+rVV10."}], "rate_constants": {"about": "log₁₀ of rates in s⁻¹ over one saddle at one site, by harmonic transition-state theory. Each takes its method's energies, and r²SCAN+rVV10's quantum vibrations of the atoms that the zero-point terms cover, with those under 50 cm⁻¹ raised to that. The spread is that of the methods with dispersion. It isn't the whole error, since tunnelling, other paths, anharmonic motion and the other atoms' entropy are left out. None is given where a barrier is too low for the theory, or from a molecule that the method binds by under 3kT. They haven't been checked against measurements, and aren't rates of growth or etching.", "tables": [{"of": "From the gas over the saddle. It's for a free site and an ideal gas at 1 Torr, and holds while adsorbed molecules mostly desorb again. None is given where they would mostly fill the site.", "rates": [{"celsius": 300, "log10_per_second": {"r²SCAN+rVV10": 4.3, "HSE06-D3(BJ)": null, "rev-vdW-DF2": 3.0, "RPBE": -1.8}}, {"celsius": 400, "log10_per_second": {"r²SCAN+rVV10": 3.9, "HSE06-D3(BJ)": null, "rev-vdW-DF2": 2.7, "RPBE": -1.3}}, {"celsius": 500, "log10_per_second": {"r²SCAN+rVV10": 3.6, "HSE06-D3(BJ)": 4.4, "rev-vdW-DF2": 2.6, "RPBE": -0.9}, "spread_in_decades": 1.8}]}, {"of": "From the path's start over the saddle. The molecule can desorb instead, so this doesn't rank gases by how readily they react.", "rates": [{"celsius": 300, "log10_per_second": {"r²SCAN+rVV10": 11.3, "HSE06-D3(BJ)": 10.8, "rev-vdW-DF2": 10.7, "RPBE": null}, "spread_in_decades": 0.6}, {"celsius": 400, "log10_per_second": {"r²SCAN+rVV10": 11.4, "HSE06-D3(BJ)": 11.0, "rev-vdW-DF2": 10.9, "RPBE": null}, "spread_in_decades": 0.5}, {"celsius": 500, "log10_per_second": {"r²SCAN+rVV10": 11.5, "HSE06-D3(BJ)": 11.2, "rev-vdW-DF2": 11.1, "RPBE": null}, "spread_in_decades": 0.4}]}, {"of": "Backwards from the path's end over the saddle.", "rates": [{"celsius": 300, "log10_per_second": {"r²SCAN+rVV10": -5.5, "HSE06-D3(BJ)": -5.9, "rev-vdW-DF2": -4.2, "RPBE": -3.3}, "spread_in_decades": 1.7}, {"celsius": 400, "log10_per_second": {"r²SCAN+rVV10": -2.8, "HSE06-D3(BJ)": -3.1, "rev-vdW-DF2": -1.7, "RPBE": -0.9}, "spread_in_decades": 1.4}, {"celsius": 500, "log10_per_second": {"r²SCAN+rVV10": -0.8, "HSE06-D3(BJ)": -1.1, "rev-vdW-DF2": 0.1, "RPBE": 0.9}, "spread_in_decades": 1.2}]}]}, "notes": ["HSE06-D3(BJ)'s values are less sure, since the program warned of the surface before the step, the path's start and the saddle (dispersion reference change)."], "states": {"about": "All of these are r²SCAN+rVV10's, unless a key names another method. An atom's number is its place in the cell, and a bonded neighbour is any atom within about 1.3 times the sum of the covalent radii, which at a saddle can be a mere contact. Energies count from the surface before the step, with any arriving gas far away. An imaginary wavenumber is from DFT's curvature along a direction that the optimiser's model gave, so its size is a lower limit. Stiff vibrations are the harmonic ones above 1300 cm⁻¹, of the atoms around the reacting bonds alone. Bader's charges are left out where their basins were doubtful, and on a slab with covalent bonds between like atoms, where their signs can mislead. Löwdin's are on another scale, and are too positive by the electrons that their orbitals miss, as their mean shows. A slab's gap and edges are those of the whole thin slab at its k-points, surface states and underside included, so they aren't the material's own. Those points omit Γ, so they can overstate even the slab's gap, and serve only to compare states. Where a molecule has no bound empty level, its LUMO is a state of its box. The dipole is the whole cell's, and is positive where its positive end is on top.", "in_order": [{"state": "the surface before the step", "is": "a minimum", "bonded_neighbours_Å": {"Si11": "Si12 2.33, Ge23 2.38, Ge27 2.40", "Si12": "Si11 2.33, Ge24 2.43, Ge28 2.43"}, "loewdin_charges_e": {"Si11": 0.25, "Si12": -0.07, "mean of all atoms": 0.03}, "gap_eV": {"r²SCAN+rVV10": 0.64, "HSE06-D3(BJ)": 1.0}, "band_edges_from_the_vacuum_eV": {"r²SCAN+rVV10": {"highest_filled": -5.18, "lowest_empty": -4.54}, "HSE06-D3(BJ)": {"highest_filled": -5.29, "lowest_empty": -4.29}}, "dipole_e_Å": -0.2}, {"state": "the arriving gas", "is": "a molecule of Si₂H₆", "lengths_Å": {"Si146–H147": 1.48}, "stiff_vibrations_per_cm": [2209, 2214, 2215, 2216, 2224, 2225], "bonded_neighbours_Å": {"Si146": "H149 1.48, H148 1.48, H147 1.48, Si145 2.34", "H147": "Si146 1.48"}, "loewdin_charges_e": {"Si146": 0.4, "H147": -0.07, "mean of all atoms": 0.05}, "homo_lumo_gap_eV": {"r²SCAN+rVV10": 7.19, "HSE06-D3(BJ)": 7.45}}, {"state": "the path's start", "is": "a minimum", "energy_eV": -0.51, "lengths_Å": {"Si146–Si12": 3.4, "H147–Si11": 1.76, "Si146–H147": 1.57}, "stiff_vibrations_per_cm": [1751, 2179, 2191, 2208, 2231, 2238], "bonded_neighbours_Å": {"Si11": "H147 1.76, Si12 2.41, Ge23 2.41, Ge27 2.42", "Si12": "Si11 2.41, Ge24 2.43, Ge28 2.43", "Si146": "H148 1.48, H149 1.49, H147 1.57, Si145 2.34", "H147": "Si146 1.57, Si11 1.76"}, "loewdin_charges_e": {"Si11": 0.26, "Si12": -0.14, "Si146": 0.49, "H147": -0.07, "mean of all atoms": 0.03}, "gap_eV": {"r²SCAN+rVV10": 0.68, "HSE06-D3(BJ)": 1.05}, "dipole_e_Å": 0.14}, {"state": "the saddle", "is": "a saddle", "energy_eV": -0.39, "lengths_Å": {"Si146–Si12": 2.81, "H147–Si11": 1.6, "Si146–H147": 1.73}, "angles_deg": {"H147–Si146–Si12": 80, "Si146–H147–Si11": 118}, "imaginary_wavenumber_per_cm": 133, "stiff_vibrations_per_cm": [1726, 2103, 2174, 2182, 2212, 2221], "bonded_neighbours_Å": {"Si11": "H147 1.60, Si12 2.40, Si146 2.85, Ge23 2.42, Ge27 2.42", "Si12": "Si11 2.40, Si146 2.81, Ge28 2.42, Ge24 2.42", "Si146": "H148 1.48, H149 1.50, H147 1.73, Si145 2.33, Si12 2.81, Si11 2.85", "H147": "Si11 1.60, Si146 1.73"}, "loewdin_charges_e": {"Si11": 0.24, "Si12": -0.12, "Si146": 0.47, "H147": -0.05, "mean of all atoms": 0.03}, "gap_eV": {"r²SCAN+rVV10": 0.72, "HSE06-D3(BJ)": 1.08}, "dipole_e_Å": -0.01}, {"state": "the path's end", "is": "a minimum", "energy_eV": -2.47, "lengths_Å": {"Si146–Si12": 2.34, "H147–Si11": 1.49, "Si146–H147": 3.9}, "stiff_vibrations_per_cm": [1987, 2153, 2176, 2191, 2204, 2218], "bonded_neighbours_Å": {"Si11": "H147 1.49, Si12 2.41, Ge23 2.42, Ge27 2.43", "Si12": "Si146 2.34, Si11 2.41, Ge24 2.40, Ge28 2.41", "Si146": "H148 1.49, H149 1.49, Si12 2.34, Si145 2.35", "H147": "Si11 1.49"}, "loewdin_charges_e": {"Si11": 0.19, "Si12": 0.08, "Si146": 0.27, "H147": -0.04, "mean of all atoms": 0.03}, "gap_eV": {"r²SCAN+rVV10": 0.76, "HSE06-D3(BJ)": 1.12}, "dipole_e_Å": -0.03}]}, "structures": {"about": "Positions in Å of the reacting groups and the atoms that hold them, with the vacuum along +z. The slab is periodic in its plane, so two bonded atoms may be printed a cell apart. The minima and saddles are r²SCAN+rVV10's.", "the path's start": "Si11 8.90 7.97 14.94; Si12 11.23 7.95 15.54; Ge23 8.05 5.86 14.14; Ge24 11.82 6.08 14.10; Ge27 8.08 10.05 13.99; Ge28 11.76 9.78 14.02; Si145 10.42 9.56 18.49; Si146 8.79 7.97 17.91; H147 8.15 8.27 16.50; H148 9.25 6.57 17.84; H149 7.54 8.04 18.71; H150 11.55 8.84 19.10; H151 10.86 10.38 17.34; H152 9.80 10.46 19.50", "the saddle": "Si11 8.81 7.97 14.99; Si12 11.17 7.97 15.43; Ge23 8.05 5.85 14.12; Ge24 11.82 6.05 14.09; Ge27 8.07 10.05 13.99; Ge28 11.76 9.82 13.99; Si145 11.16 9.64 18.35; Si146 9.56 8.06 17.73; H147 8.34 8.09 16.51; H148 9.94 6.64 17.92; H149 8.31 8.26 18.54; H150 12.38 8.84 18.64; H151 11.43 10.60 17.24; H152 10.77 10.43 19.55", "the path's end": "Si11 8.68 7.96 15.24; Si12 11.08 7.94 15.25; Ge23 8.06 5.90 14.13; Ge24 11.82 6.00 14.04; Ge27 8.08 9.98 14.04; Ge28 11.76 9.86 13.98; Si145 14.30 8.54 17.40; Si146 12.04 7.88 17.38; H147 8.22 8.00 16.66; H148 11.90 6.51 17.95; H149 11.35 8.84 18.29; H150 15.15 7.69 16.48; H151 14.39 9.93 16.89; H152 14.90 8.46 18.75"}, "notes_on_the_results": {"doubts": ["The program warned of the lowest product in HSE06-D3(BJ) (dispersion reference change).", "A bare Si–Ge dimer tilts the other way in one of the two states of the reaction energy to the lowest product found. "]}, "run_times": ["relaxations with the learned potential PET-MAD and D3(BJ) (144 atoms): 37 s on 8 vCPUs (AMD EPYC).", "r²SCAN+rVV10 relaxation in our DFT code, with the learned potential PET-MAD choosing the steps, 12 runs (144 to 152 atoms): 97 to 421 s each on 16 vCPUs (AMD EPYC, Intel Xeon).", "r²SCAN+rVV10 single point in our DFT code, with a search for lower electronic states, 15 runs (144 to 152 atoms): 310 to 650 s each on 16 vCPUs (AMD EPYC, AMD EPYC 9755, Intel Xeon).", "search for the step's paths with the learned potential PET-MAD and D3(BJ), 2 runs (152 to 166 atoms): 3,700 to 4,496 s each on 16 vCPUs (AMD EPYC).", "r²SCAN+rVV10 relaxation of a molecule in our DFT code, with the learned potential PET-MAD choosing the steps (8 atoms): 16 s on 8 vCPUs (AMD EPYC).", "r²SCAN+rVV10 single point of a molecule in our DFT code, with a search for lower electronic states (8 atoms): 25 s on 8 vCPUs (AMD EPYC).", "r²SCAN+rVV10 search for saddles and their ends in our DFT code, with the learned potential PET-MAD choosing the steps (152 atoms): 2,432 s on 16 vCPUs (AMD EPYC).", "search for the lowest product with the learned potential PET-MAD and D3(BJ) (152 atoms): 510 s on 16 vCPUs (AMD EPYC).", "rev-vdW-DF2 single point in our DFT code, with a search for lower electronic states, 2 runs (144 to 152 atoms): 211 to 296 s each on 16 vCPUs (AMD EPYC, AMD EPYC 9755).", "RPBE single point in our DFT code, with a search for lower electronic states, 2 runs (144 to 152 atoms): 168 to 301 s each on 16 vCPUs (AMD EPYC, AMD EPYC 9755).", "HSE06-D3(BJ) single point in our DFT code, with a search for lower electronic states (152 atoms): 36 s on one H100.", "rev-vdW-DF2 single point of a molecule in our DFT code, with a search for lower electronic states (8 atoms): 11 s on 8 vCPUs (AMD EPYC).", "RPBE single point of a molecule in our DFT code, with a search for lower electronic states (8 atoms): 6 s on 8 vCPUs (AMD EPYC).", "HSE06-D3(BJ) single point of a molecule in our DFT code, with a search for lower electronic states (8 atoms): 13 s on 8 vCPUs (AMD EPYC).", "HSE06-D3(BJ) single point in our DFT code, with a search for lower electronic states (144 atoms): 35 s on one H200.", "rev-vdW-DF2 single points on 3 structures in our DFT code, with a search for lower electronic states (152 atoms): 779 s on 16 vCPUs (Intel Xeon).", "RPBE single points on 3 structures in our DFT code, with a search for lower electronic states (152 atoms): 532 s on 16 vCPUs (Intel Xeon).", "HSE06-D3(BJ) single points on 3 structures in our DFT code, with a search for lower electronic states (152 atoms): 97 s on one H200.", "r²SCAN+rVV10 force constants by finite differences in our DFT code, 4 runs (144 to 152 atoms): 1,341 to 3,540 s each on 16 vCPUs (AMD EPYC, Intel Xeon).", "r²SCAN+rVV10 force constants by finite differences in our DFT code (8 atoms): 80 s on 8 vCPUs (AMD EPYC)."]}